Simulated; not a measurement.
{"formula": "Ca2LaSi4", "space_group": "Immm", "property": "Bader charges", "method": {"name": "r²SCAN, with Bader's analysis of the density", "program": "our DFT code", "known_error": "In our tests on over 100 crystals, our DFT code's and VASP's mean charges of an element differed by 0.01 e in the median, and by about 0.3 e at most, in perchlorates, where our DFT code's match a calculation with all the electrons."}, "notes": ["Sites are numbered by element in the order of the structure's list, and are given only where an element's atoms differ by 0.05 e or more.", "A Bader charge is not an oxidation state: in a salt it's usually smaller, and in an alloy it also counts how the atoms share the space.", "Our own script averages the atoms' charges, and gives any maximum of the density on a bond between two like atoms of a non-metal or metalloid to those atoms.", "Electrons between the atoms, as in an electride, count as an atom's unless the density has a maximum there."], "values": {"mean_charges_e": {"Ca": 1.32, "La": 1.35, "Si": -1.0}, "charges_of_unlike_sites_e": {"Si1": -1.13, "Si2": -0.87}, "mean_basin_volumes_Å3": {"Ca": 14.9, "La": 23.1, "Si": 26.5}}, "structure": {"cell": {"a": 3.916, "b": 4.528, "c": 17.909}, "sites": [["Ca", "4i", 0, 0, 0.1835], ["La", "2b", 0, 0.5, 0.5], ["Si", "4i", 0, 0, 0.3565], ["Si", "4j", 0.5, 0, 0.4331]], "relaxed_in": "r²SCAN", "starting_structure": "a calculated one from the Alexandria database"}, "ground_state": {"method": "r²SCAN", "program": "our DFT code", "energy_above_hull_meV_per_atom": 3, "magnetic_order": "none"}, "run_times": {"this_property": ["Our DFT code, r²SCAN single point with Bader charges (7 atoms, 640 k-points): 20 s on 4 vCPUs (AMD EPYC)."]}}